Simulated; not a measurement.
{"formula": "Mg2ZrIr2", "space_group": "Cmmm", "property": "Bader charges", "method": {"name": "r²SCAN, with Bader's analysis of the density", "program": "our DFT code", "known_error": "In our tests on over 100 crystals, our DFT code's and VASP's mean charges of an element differed by 0.01 e in the median, and by about 0.3 e at most, in perchlorates, where our DFT code's match a calculation with all the electrons."}, "notes": ["A Bader charge is not an oxidation state: in a salt it's usually smaller, and in an alloy it also counts how the atoms share the space.", "Our own script averages the atoms' charges, and gives any maximum of the density on a bond between two like atoms of a non-metal or metalloid to those atoms.", "Electrons between the atoms, as in an electride, count as an atom's unless the density has a maximum there.", "The values leave out spin–orbit coupling."], "values": {"mean_charges_e": {"Mg": 1.29, "Zr": 1.78, "Ir": -2.18}, "mean_basin_volumes_Å3": {"Mg": 10.5, "Zr": 11.7, "Ir": 30.1}}, "structure": {"cell": {"a": 3.155, "b": 18.831, "c": 3.133}, "sites": [["Mg", "4i", 0, 0.1742, 0], ["Zr", "2a", 0, 0, 0], ["Ir", "4j", 0, 0.411, 0.5]], "relaxed_in": "r²SCAN", "starting_structure": "a calculated one from the Alexandria database"}, "ground_state": {"method": "r²SCAN", "program": "our DFT code", "energy_above_hull_meV_per_atom": 103, "magnetic_order": "none"}, "run_times": {"this_property": ["Our DFT code, r²SCAN single point with Bader charges (5 atoms, 960 k-points): 30 s on 4 vCPUs (Intel Xeon)."]}}